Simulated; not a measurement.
{"formula": "SnSb", "space_group": "I4mm", "property": "electric field gradients and quadrupole couplings", "method": {"name": "r²SCAN+rVV10", "program": "dft", "known_error": "In our tests on 74 crystals, 83 quadrupole couplings of various elements lay typically 10% from the measured ones, and within 25% four times in five, though small ones can be far off."}, "notes": ["The gradients are for atoms at rest. Vzz is the tensor's principal value of largest size. A coupling is the size of eQVzz/h, for the isotope's tabulated quadrupole moment Q (Stone, IAEA, INDC(NDS)-0833, 2021).", "Spin–orbit coupling is left out, which can move the gradients at and beside Sn and Sb. In our tests it moved some heavy elements' by next to nothing, and Bi's in Bi₂Se₃ by over half."], "caution": "Some of these results are doubtful; see the notes after them.", "values": {"sites": {"Sn": {"Vzz_1e21_V_per_m2": -3.87, "asymmetry": 0.0}, "Sb": {"Vzz_1e21_V_per_m2": -8.81, "asymmetry": 0.0, "Vzz_axis": "along c (towards a neighbouring Sn)", "isotope": "121Sb", "quadrupole_coupling_size_MHz": 116, "highest_NQR_line_MHz": 34.7}}}, "structure": {"cell": {"a": 4.216, "c": 6.707}, "sites": [["Sn", "2a", 0, 0, 0], ["Sb", "2a", 0, 0, 0.4291]], "relaxed_in": "r²SCAN+rVV10", "starting_structure": "a guess, made by putting other elements into another crystal's structure, and relaxing or resizing it with learned potentials"}, "ground_state": {"method": "r²SCAN+rVV10", "program": "dft", "energy_above_hull_meV_per_atom": 0, "magnetic_order": "none"}, "notes_on_the_results": {"notes": ["By Löwdin's projections, Sb's p orbital along the axis of Vzz holds 1.17 electrons, and the two across it 1.09 each on average. These counts move charge from anions to cations, so they compare only between sites with like neighbours, and to about 0.03 electron. In our tests an imbalance of under 0.2 electron followed the gradient poorly.", "At Sn, a coarser mesh of k-points may change the gradient by up to a quarter, or by 0.04 × 10²¹ V/m² where it is small."]}, "run_times": {"this_property": ["r²SCAN+rVV10 single point with electric field gradients (2 atoms, 18,000 k-points): 12 s on 16 vCPUs (AMD EPYC).", "r²SCAN+rVV10 single point with electric field gradients (2 atoms, 19×19×19 k-mesh): 19 s on 4 vCPUs (AMD EPYC).", "r²SCAN+rVV10 single point (2 atoms, 3,888 k-points): 18 s on 4 vCPUs (AMD EPYC).", "Together these used 5.7 vCPU-minutes."]}}